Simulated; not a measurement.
{"material": "amorphous SiO₂/largely crystalline HfO₂ with an oxide layer of Pm, at 3.6×10¹⁴ cations/cm²", "family": "thinner and thicker dipole layers between amorphous silica and largely crystalline hafnia", "design": {"dopant": "Pm", "codopant": null, "share": 50, "cations": 4}, "added_cations_1e14_per_cm2": {"Pm": 3.63}, "method": "Learned potentials made this structure. NEP89 quenched the two films, and PET-MAD relaxed them, and then, with every mass set to 25 u, melted the middle of the stack at 5000 K, held it at 3200 K for 4.5 ps, cooled it to 1400 K in 9 ps and then to 100 K, and relaxed it. r²SCAN in our DFT code at 500 eV (PAW, Γ point, dipole correction) then relaxed it for up to 12 steps, towards 0.12 eV/Å. Atoms tagged 0 stayed where the potentials put them, and those tagged 2 moved as one body. The undoped stacks' and crystalline oxides' values were calculated beforehand in our DFT code, with the same PAW files. A threshold shift is the vacuum step of a blank, which is the same stack with a layer of HfO₂, less this stack's. The learned potential is poor for open 4f shells, so it melted La in place of Pm, and only the DFT relaxation tells the two apart. There Pm is trivalent, with its 4f electrons held in the core, so their levels are left out of the gap. The blank's layer has as many cations as this one. What HSE06 adds to the blank is taken from a blank with eight. No cell was tested for whether bonds still join the silica to the hafnia.", "check_against_measurements": "At this dose the method failed its check. With La, Al and Y, mean shifts from the blank were 0.165 V off, where predicting no shift gives 0.166, though the three came out in the measured order. From the stack with no layer, which wasn't the check's zero, they were 0.05 V off. The measured values were interpolated or scaled from other doses, and the other elements and quantities are unchecked at this one. No measured shift was compared for Pm.", "limits": "There is no silicon channel, gate metal or fixed charge, and the layer was put at the interface by hand. The potentials have no explicit long-range electrostatics. PET-MAD's energies favour large dipoles more than r²SCAN's do, so it probably exaggerates differences between layers. The slab's free faces can set its gap. The melt's height is fixed by an assumed volume for each oxide, which the added thickness mostly repeats.", "note": "This is one small glass. Its step scatters from glass to glass by 0.6 to 1.2 V, depending on the layer, so only the mean of many is a prediction. A state's shares are as our DFT code divides it among the atoms, and another division would give other shares.", "caution": "Some of these results are doubtful; see the notes after them.", "zero_of_the_shifts": "The blank only adds HfO₂ to HfO₂, which should shift nothing, yet its vacuum step lies 0.21 ± 0.05 V from that of the stack with no layer, for an unknown cause. So the zero of these shifts is unsure by about that much, and those from the blank were mostly more negative than the measured ones.", "threshold_shift_of_all_cells_V": {"mean": -0.421, "standard_error": 0.082, "cells": 128, "mean_from_the_stack_with_no_layer": -0.207}, "r2SCAN": {"vacuum_step_hafnia_less_silica_eV": -1.056, "slab_gap_eV": 4.517, "highest_filled_state_shares": {"Si": 0.0, "O": 0.95, "Hf": 0.04, "Pm": 0.01}, "lowest_empty_state_shares": {"Si": 0.01, "O": 0.45, "Hf": 0.49, "Pm": 0.05}, "threshold_shift_V": -0.384, "largest_force_left_eV_per_angstrom": 0.542, "dopants": {"Pm": {"effective_coordination_number": 5.17, "oxygen_bond_angstrom": 2.309, "share_of_its_oxygens_on_Si": 0.39, "share_of_its_oxygens_on_Hf": 0.72}}, "Si_O_Si_bridges": 45, "oxygens_on_one_Si": 6, "O_O_bonds": 0}, "structure_from_the_learned_potentials": {"cell_angstrom": [10.5, 10.5, 28.0], "elements": "Si Si Si O O Si O Si O O O O O Si O Si O Si O O O Si O O Si O O O O O Si Si Si O Si Si O Si O O O O Si O Si O O O O O Si Si O O O Si Si O O O Si O O Si O O O O O O O O O O Hf O Hf Hf Hf O O Hf O O O O O O Hf Hf O Hf Hf O O Hf Hf O O Hf Hf Hf O O O Hf O Hf O Hf Hf O O O O O Hf O O Hf O O O O O O O O O O Hf O O O O O Hf O O Hf O O O Hf O O O O Pm O Pm Pm O Pm", "tags": "0111111110000101010111011111001000110011111001111100000000010000100101112111222211211221122121221212212121112212111211221111212112112221212222211111111111", "positions_angstrom": [[6.223, 4.49, 6.52], [7.564, 3.216, 9.022], [6.839, 2.868, 11.98], [2.669, 1.448, 12.312], [8.995, 9.97, 12.866], [1.062, 5.578, 10.952], [1.005, 4.481, 9.735], [10.423, 9.141, 12.93], [0.119, 7.877, 13.906], [4.187, 0.811, 5.87], [7.568, 8.087, 5.972], [6.368, 3.982, 8.048], [7.666, 4.291, 5.772], [4.081, 8.397, 11.235], [9.73, 7.758, 7.453], [4.04, 2.03, 11.597], [4.166, 2.169, 8.064], [8.816, 0.74, 11.841], [9.373, 4.705, 7.707], [7.78, 0.471, 10.634], [10.379, 1.068, 11.356], [1.031, 1.233, 12.522], [4.89, 8.663, 6.325], [0.523, 2.443, 13.429], [6.479, 5.884, 12.312], [4.893, 5.647, 12.393], [6.822, 6.578, 10.854], [5.582, 8.992, 10.763], [3.679, 10.112, 8.163], [10.27, 10.38, 7.18], [7.635, 0.365, 9.017], [9.988, 9.17, 8.194], [6.169, 7.696, 6.78], [6.127, 0.39, 8.345], [5.891, 7.583, 9.923], [3.62, 4.665, 12.452], [9.416, 6.224, 5.423], [9.2, 7.764, 5.918], [9.042, 3.616, 9.68], [2.219, 5.432, 12.124], [5.434, 2.151, 12.478], [0.21, 8.756, 11.374], [1.366, 8.488, 10.27], [8.571, 9.499, 8.871], [10.389, 3.931, 8.719], [4.326, 7.11, 10.161], [8.08, 1.791, 8.351], [6.67, 2.984, 10.369], [1.453, 6.899, 10.124], [7.154, 4.392, 12.525], [9.216, 4.729, 6.077], [3.746, 9.859, 6.543], [6.428, 7.874, 8.404], [5.076, 3.48, 5.915], [2.205, 9.547, 6.003], [0.645, 10.102, 5.847], [0.906, 2.618, 6.178], [0.977, 9.071, 8.814], [0.717, 1.18, 5.375], [3.566, 3.991, 13.917], [3.995, 2.358, 6.444], [5.842, 6.102, 6.482], [2.51, 2.918, 6.052], [4.596, 0.791, 8.826], [4.341, 1.032, 10.38], [0.59, 2.769, 7.798], [10.373, 3.712, 5.501], [2.748, 9.175, 10.719], [10.183, 8.895, 5.152], [7.08, 6.757, 13.569], [4.802, 9.151, 15.526], [10.202, 5.611, 11.792], [9.772, 4.676, 21.026], [6.262, 0.641, 17.233], [8.079, 4.747, 17.644], [0.868, 4.79, 15.288], [1.023, 0.541, 21.319], [6.272, 8.449, 22.416], [2.768, 3.203, 22.418], [6.272, 9.923, 21.027], [4.565, 3.266, 18.749], [9.775, 2.239, 18.731], [6.271, 1.951, 20.833], [1.048, 0.846, 19.202], [4.697, 8.597, 18.446], [4.52, 1.906, 22.791], [1.022, 1.911, 22.791], [4.427, 0.767, 19.121], [6.28, 2.171, 18.663], [9.771, 3.205, 22.418], [2.773, 9.926, 21.032], [9.79, 7.488, 18.698], [6.268, 3.202, 22.418], [2.583, 3.616, 17.058], [1.022, 7.159, 22.792], [9.775, 8.454, 22.42], [4.4, 10.184, 17.242], [2.772, 1.953, 20.833], [9.67, 6.146, 17.189], [4.521, 0.539, 21.318], [4.519, 5.788, 21.311], [6.225, 7.696, 15.203], [6.275, 7.2, 20.829], [4.539, 6.147, 19.09], [8.017, 1.906, 22.789], [8.198, 10.1, 17.341], [6.634, 6.474, 16.941], [1.009, 10.082, 17.657], [8.023, 7.156, 22.785], [1.021, 5.793, 21.315], [6.275, 7.369, 18.782], [1.018, 4.353, 22.845], [8.022, 3.35, 19.098], [0.998, 3.373, 18.922], [2.493, 6.298, 17.075], [4.52, 4.348, 22.839], [0.917, 4.876, 17.391], [0.987, 6.111, 19.138], [9.778, 1.956, 20.834], [2.772, 8.452, 22.418], [7.904, 8.607, 18.713], [2.584, 8.932, 17.035], [7.988, 6.072, 19.212], [9.877, 0.89, 17.159], [8.02, 4.349, 22.84], [9.674, 3.624, 17.158], [9.774, 9.926, 21.031], [8.077, 0.822, 19.129], [9.938, 8.899, 17.211], [6.271, 4.673, 21.026], [2.762, 7.46, 18.656], [1.074, 8.622, 19.075], [4.523, 7.154, 22.785], [2.77, 7.203, 20.831], [9.782, 7.205, 20.832], [2.709, 0.967, 17.051], [8.02, 5.788, 21.314], [7.527, 9.022, 15.844], [2.768, 4.676, 21.03], [8.021, 0.538, 21.318], [4.524, 9.596, 22.843], [8.02, 9.598, 22.844], [1.024, 9.602, 22.848], [2.803, 2.298, 18.712], [4.583, 6.509, 15.194], [3.714, 3.568, 11.239], [6.554, 3.587, 17.034], [3.917, 8.214, 12.81], [2.077, 2.713, 14.981], [8.101, 2.019, 12.56], [4.559, 4.884, 16.84], [2.819, 7.799, 14.77], [1.047, 10.293, 13.367], [9.792, 5.634, 13.903]]}, "structure_after_r2SCAN": {"cell_angstrom": [10.5, 10.5, 28.0], "elements": "Si Si Si O O Si O Si O O O O O Si O Si O Si O O O Si O O Si O O O O O Si Si Si O Si Si O Si O O O O Si O Si O O O O O Si Si O O O Si Si O O O Si O O Si O O O O O O O O O O Hf O Hf Hf Hf O O Hf O O O O O O Hf Hf O Hf Hf O O Hf Hf O O Hf Hf Hf O O O Hf O Hf O Hf Hf O O O O O Hf O O Hf O O O O O O O O O O Hf O O O O O Hf O O Hf O O O Hf O O O O Pm O Pm Pm O Pm", "tags": "0111111110000101010111011111001000110011111001111100000000010000100101112111222211211221122121221212212121112212111211221111212112112221212222211111111111", "positions_angstrom": [[6.223, 4.49, 6.52], [7.562, 3.217, 8.996], [6.79, 2.96, 11.944], [2.647, 1.49, 12.346], [8.926, 10.159, 12.782], [0.921, 5.596, 10.989], [0.959, 4.543, 9.732], [10.218, 9.18, 12.725], [-0.228, 7.971, 13.76], [4.187, 0.811, 5.87], [7.568, 8.087, 5.972], [6.368, 3.982, 8.048], [7.666, 4.291, 5.772], [4.131, 8.624, 11.201], [9.73, 7.758, 7.453], [4.023, 2.043, 11.613], [4.166, 2.169, 8.064], [8.864, 0.949, 11.768], [9.373, 4.705, 7.707], [7.842, 0.618, 10.57], [10.458, 1.136, 11.309], [1.068, 1.1, 12.55], [4.89, 8.663, 6.325], [0.329, 1.962, 13.661], [6.239, 5.977, 12.248], [4.661, 5.766, 12.264], [6.714, 6.639, 10.822], [5.624, 9.158, 10.629], [3.679, 10.112, 8.163], [10.27, 10.38, 7.18], [7.652, 0.393, 8.976], [9.988, 9.17, 8.194], [6.169, 7.696, 6.78], [6.127, 0.39, 8.345], [5.854, 7.683, 9.891], [3.496, 4.681, 12.454], [9.416, 6.224, 5.423], [9.2, 7.764, 5.918], [9.048, 3.569, 9.666], [1.995, 5.254, 12.188], [5.439, 2.168, 12.454], [-0.004, 8.765, 11.191], [1.323, 8.502, 10.281], [8.571, 9.499, 8.871], [10.389, 3.931, 8.719], [4.272, 7.312, 10.154], [8.055, 1.812, 8.265], [6.643, 3.049, 10.335], [1.504, 6.919, 10.268], [6.974, 4.517, 12.499], [9.216, 4.729, 6.077], [3.746, 9.859, 6.543], [6.428, 7.874, 8.404], [5.076, 3.48, 5.915], [2.205, 9.547, 6.003], [0.645, 10.102, 5.847], [0.906, 2.618, 6.178], [0.977, 9.071, 8.814], [0.717, 1.18, 5.375], [3.526, 4.091, 13.944], [3.995, 2.358, 6.444], [5.842, 6.102, 6.482], [2.51, 2.918, 6.052], [4.596, 0.791, 8.826], [4.293, 1.044, 10.38], [0.59, 2.769, 7.798], [10.373, 3.712, 5.501], [2.648, 9.229, 10.868], [10.183, 8.895, 5.152], [6.752, 6.896, 13.491], [3.98, 9.684, 15.193], [10.012, 5.709, 11.71], [8.964, 5.347, 20.544], [5.45, 1.268, 16.746], [7.258, 5.417, 17.176], [0.189, 5.18, 14.915], [0.215, 1.212, 20.837], [5.464, 9.12, 21.934], [1.96, 3.874, 21.936], [5.464, 10.594, 20.545], [3.808, 3.903, 18.383], [8.937, 2.875, 18.24], [5.463, 2.622, 20.351], [0.244, 1.492, 18.704], [3.866, 9.255, 18.031], [3.712, 2.577, 22.309], [0.214, 2.582, 22.309], [3.608, 1.41, 18.653], [5.507, 2.815, 18.186], [8.964, 3.876, 21.936], [1.965, 10.597, 20.55], [8.975, 8.139, 18.192], [5.461, 3.873, 21.936], [1.884, 4.335, 16.753], [0.214, 7.83, 22.31], [8.967, 9.125, 21.938], [3.603, 10.832, 16.791], [1.964, 2.624, 20.351], [8.905, 6.775, 16.688], [3.714, 1.21, 20.836], [3.711, 6.459, 20.829], [5.394, 8.258, 14.568], [5.467, 7.871, 20.347], [3.72, 6.797, 18.618], [7.21, 2.578, 22.307], [7.356, 10.71, 16.791], [5.826, 7.053, 16.551], [0.167, 10.75, 17.148], [7.215, 7.828, 22.303], [0.213, 6.464, 20.833], [5.472, 8.04, 18.292], [0.21, 5.024, 22.363], [7.214, 4.019, 18.641], [0.172, 4.002, 18.466], [1.684, 6.98, 16.596], [3.712, 5.019, 22.357], [0.129, 5.474, 16.992], [0.196, 6.769, 18.669], [8.97, 2.627, 20.352], [1.964, 9.123, 21.936], [7.087, 9.268, 18.198], [1.769, 9.6, 16.59], [7.22, 6.746, 18.741], [9.026, 1.527, 16.675], [7.212, 5.02, 22.358], [8.856, 4.276, 16.696], [8.966, 10.597, 20.549], [7.259, 1.472, 18.635], [9.124, 9.533, 16.698], [5.463, 5.344, 20.544], [1.944, 8.133, 18.206], [0.237, 9.288, 18.576], [3.715, 7.826, 22.303], [1.962, 7.874, 20.349], [8.974, 7.876, 20.35], [1.949, 1.672, 16.544], [7.212, 6.459, 20.832], [6.664, 9.575, 15.341], [1.961, 5.347, 20.548], [7.214, 1.209, 20.836], [3.716, 10.267, 22.361], [7.212, 10.269, 22.362], [0.216, 10.273, 22.366], [2.033, 2.941, 18.274], [3.849, 6.977, 14.84], [3.682, 3.575, 11.257], [5.748, 4.208, 16.598], [4.266, 8.563, 12.795], [1.573, 3.402, 14.735], [8.134, 2.22, 12.478], [3.845, 5.52, 16.56], [2.151, 8.341, 14.65], [1.091, 10.043, 13.136], [9.109, 6.028, 13.67]]}, "notes_on_the_results": {"known_limit": "Where our DFT code holds a lanthanide's 4f shell in the core, it uses pslibrary's PAW files with an added f projector. That projector was set by agreement with VASP, so a repeat in VASP isn't wholly independent. "}, "run_times": ["melt and quench of 2 cells with the learned potential PET-MAD, 64 runs (154 atoms): 2,827 to 5,290 s each on 4 vCPUs (AMD EPYC).", "r²SCAN relaxation in our DFT code, 128 runs (154 atoms): 116 to 854 s each on 16 vCPUs (AMD EPYC, Intel Xeon).", "HSE06 single point in our DFT code, 4 runs (154 atoms): 492 to 603 s each on 16 vCPUs (AMD EPYC)."]}